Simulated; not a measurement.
{"formula": "Li2O2", "space_group": "C2/m", "property": "Raman spectrum", "method": {"name": "harmonic modes at Γ, from force constants, Born charges and Raman tensors by perturbation theory in r²SCAN, with Placzek's formula for a powder's areas at 532 nm and 300 K, off resonance", "program": "The DFT code, with our own scripts for the modes, their symmetries and their areas", "known_error": "In our tests on 40 insulators, half of 110 measured Raman lines were met within 1.4%, and nine in ten within 7%; the line of largest area was the one that is measured strongest in 8 of 10 crystals (whose spectra we took from memory), and no efficiency was set against a measured one."}, "notes": ["Strongest means of largest area. Widths aren't calculated, and a narrow line may stand taller.", "Only a few kinds of bond are examined in naming a mode's motion, so it may also stretch others.", "The remaining notes are on the crystal's structure and ground state.", "The gap in r²SCAN is typically 20 to 30% too narrow, by our tests."], "caution": "The crystal's structure or ground state is in some doubt; see the notes after the results.", "values": {"lines_allowed_by_symmetry": 6, "strongest_line_cm-1": 879, "strongest_line_percent_of_area": 77, "strongest_line_efficiency_1e-9_per_cm_per_sr": 540, "total_efficiency_1e-9_per_cm_per_sr": 690, "lines": [{"frequency_cm-1": 215, "symmetry": "Bg", "area_percent_of_strongest": 24, "kinetic_energy_and_motion": "O 78%, Li 22%; turns O₂ groups"}, {"frequency_cm-1": 381, "symmetry": "Ag", "area_percent_of_strongest": 1, "kinetic_energy_and_motion": "O 76%, Li 24%; turns O₂ groups"}, {"frequency_cm-1": 447, "symmetry": "Ag", "area_percent_of_strongest": 2, "kinetic_energy_and_motion": "Li 76%, O 24%"}, {"frequency_cm-1": 478, "symmetry": "Ag", "area_percent_of_strongest": "<1", "kinetic_energy_and_motion": "Li 99%"}, {"frequency_cm-1": 551, "symmetry": "Bg", "area_percent_of_strongest": 1, "kinetic_energy_and_motion": "Li 78%, O 22%"}, {"frequency_cm-1": 879, "symmetry": "Ag", "area_percent_of_strongest": 100, "kinetic_energy_and_motion": "O 99%; stretches O–O"}], "optical_modes_by_where_symmetry_allows_them": {"Raman": "4Ag + 2Bg", "infrared": "Au + 2Bu"}, "mean_electronic_permittivity": 2.68}, "structure": {"cell": {"a": 5.631, "b": 3.473, "c": 3.885, "beta": 112.48}, "sites": [["Li", "4i", 0.2167, 0, 0.2509], ["O", "4i", 0.1133, 0, 0.6837]], "relaxed_in": "r²SCAN", "starting_structure": "a calculated one from the Alexandria database"}, "ground_state": {"method": "r²SCAN", "program": "dft", "energy_above_hull_meV_per_atom": 22, "magnetic_order": "none"}, "notes_on_the_results": {"notes": ["In the vibration at 879 cm⁻¹, with the largest move of an atom taken as 0.1 Å, the first-order changes of length include +0.20 Å for O–O (1.51 Å long) and −0.09 to +0.06 Å for Li–O (1.95 to 2.05 Å long, and changing most at 2.05).", "A separate calculation of its harmonic spectrum, by frozen waves, found no imaginary mode at its own wavevectors.", "The remaining notes are on the crystal's structure and ground state.", "The crystal lies 22 meV per atom above another structure of this formula, one from the Materials Project in space group P6_3/mmc."]}, "run_times": {"this_property": ["r²SCAN DFPT Γ-point phonons, permittivity and Born charges with their ground state (4 atoms, 245 k-points, further k-points of its own for the field's response): 15 s on 4 vCPUs (AMD EPYC).", "r²SCAN DFPT Raman tensors and χ⁽²⁾ with their ground state (4 atoms, 100 k-points, 294-point k-mesh for the density and further k-points of its own for the field's response): 8 s on 16 vCPUs (AMD EPYC).", "Together these used 3.1 vCPU-minutes."]}}